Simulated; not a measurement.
{"series": "Loss of NEtMe from MMe(NEtMe) as a radical, in the gas", "what_changes": "the central atom, M", "about": "These values are gathered from the members' own records, and the series may have further members that aren't given here. A pair of members is compared in the methods that have both. The methods disagree on it if two put it in opposite orders, each by more than any stated margin, and it's otherwise too close to tell if one is within that margin. Signs are counted likewise. A percentage is null where the mean size is within the margin. Agreement between methods doesn't show that they're right.", "quantities": [{"quantity": "the reaction's enthalpy at 298 K, in kJ/mol", "methods_and_checks": ["Single points, in Gaussian bases, on PBE0-D3(BJ) structures, with shared vibrational and spin–orbit terms. CCSD(T) is in a triple-zeta basis, with MP2's correction to quadruple zeta. A member may never have been made. The check that follows covers only the members that are marked as within it. On 36 measured main-group bond enthalpies (nearly all to H, halogens or alkyls, and none of them to Ga or In), ωB97M-V is off by a mean of 10 kJ/mol (3.1%), and passes the marks that were set beforehand."], "members": [{"member": "ZnMe(NEtMe)", "ωB97M-V": 292.4, "PBE0-D3(BJ)": 277.6, "r²SCAN-D4": 273.9, "ωB97M(2)": 305.0, "CCSD(T)": 315.2}, {"member": "SeMe(NEtMe)", "ωB97M-V": 194.6, "PBE0-D3(BJ)": 191.6, "r²SCAN-D4": 178.2, "ωB97M(2)": 209.0, "CCSD(T)": 204.9}, {"member": "TeMe(NEtMe)", "note": "TeMe has a degenerate ground state, whose spin–orbit lowering (about 22 kJ/mol to first order) is treated only roughly, and may be missed in part or wholly. Every method shares that error.", "ωB97M-V": 163.1, "PBE0-D3(BJ)": 160.3, "r²SCAN-D4": 145.8, "ωB97M(2)": 177.5, "CCSD(T)": 175.1}], "agreement": {"margin": 4.0, "all methods": {"on_each_member's_sign": {"agree": 3, "disagree": 0}, "on_each_pair's_order": {"agree": 3, "disagree": 0}}, "PBE0-D3(BJ) against ωB97M-V": {"on_each_member's_sign": {"agree": 3, "disagree": 0}, "on_each_pair's_order": {"agree": 3, "disagree": 0}, "mean_difference": -6.87, "mean_absolute_difference_as_percent_of_the_mean_size": 3.2, "mean_absolute_difference_in_changes_between_members_as_percent_of_their_mean_size": 9.3}, "r²SCAN-D4 against ωB97M-V": {"on_each_member's_sign": {"agree": 3, "disagree": 0}, "on_each_pair's_order": {"agree": 3, "disagree": 0}, "mean_difference": -17.4, "mean_absolute_difference_as_percent_of_the_mean_size": 8.0, "mean_absolute_difference_in_changes_between_members_as_percent_of_their_mean_size": 1.6}, "ωB97M(2) against ωB97M-V": {"on_each_member's_sign": {"agree": 3, "disagree": 0}, "on_each_pair's_order": {"agree": 3, "disagree": 0}, "mean_difference": 13.8, "mean_absolute_difference_as_percent_of_the_mean_size": 6.4, "mean_absolute_difference_in_changes_between_members_as_percent_of_their_mean_size": 1.4}, "CCSD(T) against ωB97M-V": {"on_each_member's_sign": {"agree": 3, "disagree": 0}, "on_each_pair's_order": {"agree": 3, "disagree": 0}, "mean_difference": 15.0, "mean_absolute_difference_as_percent_of_the_mean_size": 6.9, "mean_absolute_difference_in_changes_between_members_as_percent_of_their_mean_size": 9.7}}}, {"quantity": "the length of the bond that breaks, in Å", "methods_and_checks": ["Relaxed in PBE0-D3(BJ), in the DFT code. On 33 measured gas-phase bond lengths, PBE0-D3(BJ) is off by a mean of 0.009 Å (0.5%), and passes the marks that were set beforehand."], "members": [{"member": "ZnMe(NEtMe)", "PBE0-D3(BJ)": 1.811}, {"member": "SeMe(NEtMe)", "PBE0-D3(BJ)": 1.843}, {"member": "TeMe(NEtMe)", "PBE0-D3(BJ)": 2.025}]}]}